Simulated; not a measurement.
{"formula": "TaNbCrMn", "space_group": "P4mm", "property": "magnetic ground state among collinear orders", "method": {"name": "r²SCAN", "program": "dft", "known_error": "On metals of V to Ni other than oxides and halides in our tests, it told rightly whether a magnet has a net moment or is an antiferromagnet in 82 of 96, made strong magnets' net moments 14% too large on average, and gave moments to 13 of 22 that have no magnetic order. Its competing phases and elements may have used any of our builds. Put on one zero, their energies agreed within 0.13 meV per atom in nine of ten, but about one magnetic run in fifty ended in another state."}, "notes": ["The moments are spins alone, and a site's is that within a sphere whose radius is about 0.4 of its atom's shortest bond.", "The values with spin–orbit coupling rest on a further run, with no atom moved and the spins started along c. All the others leave it out.", "Moments that are too large can reverse the polarisation's sign, as they do in iron.", "r²SCAN puts the magnetic metals Cr, Fe and Co too low in energy beside many of their compounds, so one that has been made can seem unstable, most of all where that element is among its competing phases.", "In our tests r²SCAN made most magnetic metals' net moments too large, a few by over half. A weak moment can be several times too large, and even a large one may not be real."], "caution": "Some of these results are doubtful; see the notes after them.", "structure": {"cell": {"a": 3.068, "c": 6.164}, "sites": [["Ta", "1a", 0, 0, 0], ["Nb", "1a", 0, 0, 0.4944], ["Cr", "1b", 0.5, 0.5, 0.747], ["Mn", "1b", 0.5, 0.5, 0.2466]], "relaxed_in": "r²SCAN", "starting_structure": "a calculated one from the Alexandria database"}, "values": {"magnetic_order": "ferromagnetic", "kind_of_order_is_decided_in_this_method": true, "net_moment_μB_per_formula_unit": 0.71, "magnetisation_T": 0.14, "site_moments_μB": {"Ta": -0.19, "Nb": -0.24, "Cr": 0.96, "Mn": 0.33}, "spin_polarisation_at_fermi_level_percent": -47, "with_spin_orbit": {"sizes_of_spin_moments_μB": {"Ta": 0.18, "Nb": 0.24, "Cr": 0.97, "Mn": 0.33}, "net_spin_moment_μB_per_formula_unit": 0.72}, "without_it_on_the_same_k_points": {"sizes_of_spin_moments_μB": {"Ta": 0.19, "Nb": 0.24, "Cr": 0.96, "Mn": 0.33}, "net_spin_moment_μB_per_formula_unit": 0.71}, "list_of_orders": [{"order": "parallel spins", "energy_meV_per_magnetic_atom": 0}, {"order": "spins opposed in none of the Cr–Cr pairs at 3.07 Å and all at 6.17 Å", "energy_meV_per_magnetic_atom": 11.9}, {"order": "spins opposed in 1/4 of the Cr–Cr pairs at 3.07 Å and none at 6.17 Å (0.7 μB on Cr)", "energy_meV_per_magnetic_atom": 55}, {"order": "spins opposed in half of the Cr–Cr pairs at 3.07 Å and none at 6.17 Å (0.5 μB on Cr)", "energy_meV_per_magnetic_atom": 58}]}, "ground_state": {"method": "r²SCAN", "program": "dft", "energy_above_hull_meV_per_atom": 96}, "notes_on_the_results": {"notes": ["By their coarse meshes of k-points, the list's energies can be several meV off.", "The polarisation is averaged over about 0.1 eV, and is negative since it favours the minority spin.", "This is the lowest state found from 20 collinear starts. The list's distances and energies, per Cr, are from rougher runs with fewer k-points, on the structure relaxed from parallel spins. With the two compared states relaxed and with the full k-points, the best other state lies 13.9 meV per Cr higher. The list leaves out further states, from +60 up."]}}